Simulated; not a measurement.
{"formula": "MgCo5(P2O7)4", "space_group": "P1", "property": "Bader charges", "method": {"name": "r²SCAN+U (U = 2.3 eV on Co), with Bader's analysis of the density", "program": "our DFT code", "known_error": "In our tests on over 100 crystals, our DFT code's and VASP's mean charges of an element differed by 0.01 e in the median, and by about 0.3 e at most, in perchlorates, where our DFT code's match a calculation with all the electrons."}, "notes": ["Sites are numbered by element in the order of the structure's list, and are given only where an element's atoms differ by 0.05 e or more.", "A Bader charge is not an oxidation state: in a salt it's usually smaller, and in an alloy it also counts how the atoms share the space.", "Our own script averages the atoms' charges, and gives any maximum of the density on a bond between two like atoms of a non-metal or metalloid to those atoms.", "The remaining notes are on the crystal's structure and ground state.", "In our tests on oxides, the gap in r²SCAN with a U missed measured ones by 0.5 eV on average, and was about as often too wide as too narrow.", "r²SCAN+U can choose the wrong magnetic order, or give one to a crystal that really has none."], "caution": "The crystal's structure or ground state is in some doubt; see the notes after the results.", "structure": {"cell": {"a": 6.274, "b": 8.261, "c": 9.922, "alpha": 72.67, "beta": 87.97, "gamma": 86.09}, "sites": [["Mg", "1a", -0.0513, 0.0081, 0.0256], ["Co", "1a", 0.3523, 0.9306, 0.6699], ["Co", "1a", 0.3071, 0.8942, 0.2579], ["Co", "1a", 0.5076, 0.3035, 0.6093], ["Co", "1a", 0.689, 0.6942, -0.0172], ["Co", "1a", 0.6621, 0.6695, 0.546], ["P", "1a", 0.1849, 0.643, 0.9257], ["P", "1a", 0.1706, 0.5991, 0.6334], ["P", "1a", 0.2756, 0.2394, 0.3594], ["P", "1a", 0.4573, 0.0655, 0.9332], ["P", "1a", 0.5265, 0.5348, 0.2916], ["P", "1a", 0.7174, 0.3536, 0.8688], ["P", "1a", 0.8046, 0.9725, 0.2935], ["P", "1a", 0.8403, 0.0088, 0.5878], ["O", "1a", 0.0541, -0.0501, 0.6594], ["O", "1a", -0.0054, 0.8712, 0.2472], ["O", "1a", 0.1211, 0.578, 0.7952], ["O", "1a", 0.0721, 0.3344, 0.3643], ["O", "1a", 0.2405, 0.4996, 0.0489], ["O", "1a", 0.3473, 0.7288, 0.5862], ["O", "1a", 0.2759, 0.0017, 0.0379], ["O", "1a", 0.2519, 0.4257, 0.6223], ["O", "1a", 0.2817, 0.1025, 0.2829], ["O", "1a", 0.3793, 0.7559, 0.8663], ["O", "1a", 0.3784, 0.1498, 0.5076], ["O", "1a", 0.3364, 0.6656, 0.2715], ["O", "1a", 0.3992, 0.0966, 0.7777], ["O", "1a", 0.4623, 0.3597, 0.2801], ["O", "1a", 0.5122, 0.2446, 0.9407], ["O", "1a", 0.6112, 0.4953, 0.4415], ["O", "1a", 0.6544, 0.9403, 0.9725], ["O", "1a", 0.6494, 0.4376, 0.715], ["O", "1a", 0.6936, 0.6003, 0.1765], ["O", "1a", 0.7278, 0.4893, 0.9402], ["O", "1a", 0.7676, 0.1787, 0.6061], ["O", "1a", 0.7564, 0.1214, 0.1691], ["O", "1a", 0.6165, 0.8596, 0.3502], ["O", "1a", 0.6702, 0.8775, 0.646], ["O", "1a", 0.9066, 0.2305, 0.8834], ["O", "1a", 0.8781, 0.027, 0.4262], ["O", "1a", 0.9884, 0.7612, 0.9469], ["O", "1a", 0.9726, 0.6641, 0.5516]], "relaxed_in": "r²SCAN+U (U = 2.3 eV on Co)", "starting_structure": "a calculated one from the Materials Project"}, "values": {"mean_charges_e": {"Mg": 1.79, "Co": 1.75, "P": 3.88, "O": -1.49}, "charges_of_unlike_sites_e": {"Co1": 1.83, "Co2": 1.79, "Co3": 1.84, "Co4": 1.8, "Co5": 1.51, "P1": 3.84, "P2": 3.9, "P3": 3.85, "P4": 3.89, "P5": 3.9, "P6": 3.89, "P7": 3.87, "P8": 3.9, "O1": -1.43, "O2": -1.51, "O3": -1.61, "O4": -1.42, "O5": -1.46, "O6": -1.48, "O7": -1.54, "O8": -1.41, "O9": -1.38, "O10": -1.46, "O11": -1.44, "O12": -1.4, "O13": -1.47, "O14": -1.58, "O15": -1.58, "O16": -1.46, "O17": -1.54, "O18": -1.48, "O19": -1.38, "O20": -1.46, "O21": -1.42, "O22": -1.55, "O23": -1.51, "O24": -1.48, "O25": -1.57, "O26": -1.61, "O27": -1.45, "O28": -1.51}, "mean_basin_volumes_Å3": {"Mg": 5.1, "Co": 8.6, "P": 2.8, "O": 14.9}}, "ground_state": {"method": "r²SCAN+U", "program": "our DFT code", "energy_above_hull_meV_per_atom": 95, "magnetic_order": "antiferromagnetic", "kind_of_order_is_decided_in_this_method": false}, "notes_on_the_results": {"notes": ["The remaining notes are on the crystal's structure and ground state.", "The crystal's relaxation moved far from the starting structure."]}, "run_times": {"this_property": ["Our DFT code, r²SCAN+U single point with Bader charges (84 atoms, 48 k-points, spin-polarised): 23 min on 16 vCPUs (Intel Xeon)."]}}